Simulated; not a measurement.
{"formula": "Fe3Co4", "space_group": "Cm", "property": "magnetic ground state among collinear orders", "method": {"name": "r²SCAN", "program": "dft", "known_error": "On metals of V to Ni other than oxides and halides in our tests, it told rightly whether a magnet has a net moment or is an antiferromagnet in 82 of 96, made strong magnets' net moments 14% too large on average, and gave moments to 13 of 22 that have no magnetic order. Its competing phases and elements may have used any of our builds. Put on one zero, their energies agreed within 0.13 meV per atom in nine of ten, but about one magnetic run in fifty ended in another state."}, "notes": ["The moments are spins alone, and a site's is that within a sphere whose radius is about 0.4 of its atom's shortest bond.", "A label such as Fe1 counts that element's sites, in the structure's order.", "Moments that are too large can reverse the polarisation's sign, as they do in iron.", "r²SCAN puts the magnetic metals Cr, Fe and Co too low in energy beside many of their compounds, so one that has been made can seem unstable, most of all where that element is among its competing phases.", "In our tests r²SCAN made most magnetic metals' net moments too large, a few by over half. A weak moment can be several times too large, and even a large one may not be real."], "caution": "Some of these results are doubtful; see the notes after them.", "values": {"magnetic_order": "ferromagnetic", "kind_of_order_is_decided_in_this_method": true, "net_moment_μB_per_formula_unit": 16.06, "magnetisation_T": 2.36, "site_moments_μB": {"Fe1": 2.9, "Fe2": 2.96, "Fe3": 2.91, "Co1": 2.05, "Co2": 1.99, "Co3": 2.05, "Co4": 2.05}, "spin_polarisation_at_fermi_level_percent": -59, "list_of_orders": [{"order": "parallel spins", "energy_meV_per_magnetic_atom": 0}, {"order": "spins opposed in none of the Co4–Fe1 pairs at 2.42 Å, none of the Co2–Fe1 pairs at 2.43 Å, none of the Co3–Fe3 pairs at 2.44 Å, none of the Co2–Co4 pairs at 2.44 Å, all of the Co1–Fe1 pairs at 2.44 Å and none of the Co2–Co3 pairs at 2.44 Å", "energy_meV_per_magnetic_atom": 183}, {"order": "spins opposed in none of the Co4–Fe1 pairs at 2.42 Å, none of the Co2–Fe1 pairs at 2.43 Å, all of the Co3–Fe3 pairs at 2.44 Å, none of the Co2–Co4 pairs at 2.44 Å, none of the Co1–Fe1 pairs at 2.44 Å and all of the Co2–Co3 pairs at 2.44 Å", "energy_meV_per_magnetic_atom": 187}, {"order": "spins opposed in all of the Co4–Fe1 pairs at 2.42 Å, none of the Co2–Fe1 pairs at 2.43 Å, none of the Co3–Fe3 pairs at 2.44 Å, all of the Co2–Co4 pairs at 2.44 Å, none of the Co1–Fe1 pairs at 2.44 Å and none of the Co2–Co3 pairs at 2.44 Å", "energy_meV_per_magnetic_atom": 193}]}, "structure": {"cell": {"a": 8.473, "b": 3.994, "c": 4.707, "beta": 95.65}, "sites": [["Fe", "2a", 0, 0, 0], ["Fe", "2a", 0.1413, 0, 0.5627], ["Fe", "2a", 0.4293, 0, 0.7048], ["Co", "2a", 0.2853, 0, 0.1353], ["Co", "2a", 0.5721, 0, 0.2774], ["Co", "2a", 0.7133, 0, 0.8499], ["Co", "2a", 0.8566, 0, 0.4204]], "relaxed_in": "r²SCAN", "starting_structure": "a calculated one from the Alexandria database"}, "ground_state": {"method": "r²SCAN", "program": "dft", "energy_above_hull_meV_per_atom": 71}, "notes_on_the_results": {"notes": ["By their coarse meshes of k-points, the list's energies can be several meV off.", "The polarisation is averaged over about 0.1 eV, and is negative since it favours the minority spin.", "The crystal lies 71 meV per atom above another structure of this formula, one from Alexandria in space group I4/mmm.", "This is the lowest state found from 49 collinear starts. The list's distances and energies, per Fe or Co atom, are from rougher runs with fewer k-points, on the structure relaxed from parallel spins. The list leaves out further states, from +196 up."]}}